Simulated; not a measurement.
{"formula": "Sc2HfGaC", "space_group": "P4/mmm", "property": "relaxed structure and formation energy", "method": {"name": "r²SCAN", "program": "dft", "known_error": "On alloys and other crystals with few anions or none in our tests, it missed measured formation enthalpies by 0.05 eV per atom and volumes by 1.5% on average. Its competing phases and elements may have used any of our builds. Put on one zero, their energies agreed within 0.13 meV per atom in nine of ten, but about one magnetic run in fifty ended in another state."}, "notes": ["A learned potential took the relaxation's first steps, and DFT finished it. No distortion of lower symmetry was looked for, except any that an order of spins or orbitals brings, so the crystal may be unstable against one.", "The values with spin–orbit coupling rest on a further run, with no atom moved. All the others leave it out.", "The hull is built from a list of measured and predicted phases of these elements, in the same method. Most of those were relaxed by a learned potential and then loosely by DFT, which in a few left the potential's cell as it was.", "In our tests the cohesive energies of 22 transition metals missed by 0.4 eV per atom on average, and a compound carries its elements' errors in proportion.", "The states at the Fermi level are averaged over about 0.1 eV.", "Our list of phases has no other structure of this formula, so none was compared."], "values": {"formation_energy_eV_per_atom": -0.721, "energy_above_hull_meV_per_atom": 65, "cohesive_energy_eV_per_atom": 5.69, "band_gap_eV": 0.0, "states_at_fermi_level_per_eV_per_atom": 0.36, "unenhanced_sommerfeld_coefficient_mJ_per_K2_per_mol_of_atoms": 0.86, "density_g_per_cm3": 6.63, "volume_Å3_per_atom": 17.54, "magnetic_order": "none", "formation_energy_with_spin_orbit_eV_per_atom": -0.721, "band_gap_with_spin_orbit_eV": 0.0, "states_at_fermi_level_with_spin_orbit_per_eV_per_atom": 0.36, "dimensions_of_bonding": 3, "is_polar": false, "nearest_neighbours_Å": {"Sc–C": 2.22, "Hf–C": 2.23, "Hf–Ga": 3.14}, "neighbours": {"Sc": "2 C at 2.22 Å (180° apart), 4 Sc at 3.14 Å, 4 Hf at 3.14 Å and 4 Ga at 3.14 Å", "Hf": "2 C at 2.23 Å (180° apart), 4 Ga at 3.14 Å and 8 Sc at 3.14 Å", "Ga": "4 Hf at 3.14 Å and 8 Sc at 3.14 Å [cuboctahedron]", "C": "4 Sc at 2.22 Å and 2 Hf at 2.23 Å [CSc₄Hf₂ octahedron]"}, "lowest_mixture_of_other_formulas": [{"formula": "Hf3C2", "space_group": "Fddd", "share_of_atoms": 0.333, "formation_energy_eV_per_atom": -0.929, "structure_is_from": "Alexandria"}, {"formula": "Sc3Ga2", "space_group": "I4/mcm", "share_of_atoms": 0.333, "formation_energy_eV_per_atom": -0.643, "structure_is_from": "the Materials Project"}, {"formula": "Sc3GaC", "space_group": "Pm-3m", "share_of_atoms": 0.333, "formation_energy_eV_per_atom": -0.786, "structure_is_from": "the Materials Project"}], "energy_above_that_mixture_meV_per_atom": 65}, "structure": {"cell": {"a": 4.435, "c": 4.457}, "sites": [["Sc", "2e", 0, 0.5, 0.5], ["Hf", "1a", 0, 0, 0], ["Ga", "1c", 0.5, 0.5, 0], ["C", "1b", 0, 0, 0.5]], "relaxed_in": "r²SCAN", "before_relaxation": {"source": "a calculated one from the Alexandria database", "space_group": "P4/mmm", "cell": {"a": 4.452, "c": 4.477}, "sites": [["Sc", "2e", 0, 0.5, 0.5], ["Hf", "1a", 0, 0, 0], ["Ga", "1c", 0.5, 0.5, 0], ["C", "1b", 0, 0, 0.5]]}}, "notes_on_the_results": {"notes": ["The formation energy is relative to hcp Sc (ferromagnetic in r²SCAN, unlike the real metal; the moments lower that metal by about 40 meV per Sc atom), hcp Hf, α-Ga and graphite.", "No lower state came from starting with parallel or opposed spins."]}, "run_times": {"relaxation_and_ground_state": ["The learned potential PET-MAD, first guess at the structure, which DFT may not use (5 atoms): 16 s on 4 vCPUs (AMD EPYC).", "r²SCAN single point, 14 runs: from 6 s (5 atoms, 384 k-points, light settings) to 23 s (10 atoms, 192 k-points, spin-polarised, light settings) on 4 vCPUs (AMD EPYC), summing to 2.6 min.", "r²SCAN relaxation (5 atoms, 432 k-points, 4 steps): 14 s on 4 vCPUs (AMD EPYC).", "r²SCAN single point with band energies (5 atoms, 490 k-points, bands at 224 k-points): 11 s on 4 vCPUs (AMD EPYC).", "r²SCAN single point with density of states (5 atoms, 250 k-points, 2,000-point k-mesh for the density of states): 10 s on 4 vCPUs (AMD EPYC).", "r²SCAN+SOC single point with density of states (5 atoms, 250 k-points, 2,000-point k-mesh for the density of states): 16 s on 16 vCPUs (AMD EPYC).", "Together these used 18 vCPU-minutes."]}}